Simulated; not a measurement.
{"formula": "Ba3AsN", "space_group": "P6_3/mmc", "property": "Seebeck coefficient against doping and temperature", "of": {"carriers": "electrons"}, "method": {"name": "Boltzmann equation at a constant relaxation time, on r²SCAN's bands with spin–orbit coupling and without rVV10", "program": "The DFT code and BoltzTraP2 26.3.1", "known_error": "In our only tests with gaps over 1 eV in r²SCAN, on three oxides and TiCoSb, whose gaps reach 2.2 eV, it fell short of all 14 measured coefficients, typically by a third."}, "notes": ["BoltzTraP2 interpolated the bands from 45 k-points that symmetry leaves distinct, and misses further points near the edges by about 2 meV.", "Each mass is that of one parabolic band with as many electrons and the same conductivity or Seebeck coefficient.", "The values without an axis are for grains of all orientations side by side.", "While one sign of carrier conducts, the coefficient depends on how the relaxation time changes with energy, and not on its length. The second set of values has scattering in proportion to the density of states, which in doped crystals missed measurements by more, nearly always falling short, and sometimes had the wrong sign.", "Doping only moves the Fermi level in the static crystal's bands, which is crude at 10²¹ per cm³. Phonon drag and polarons are left out, and whether the crystal can be so doped or so heated isn't calculated."], "caution": "Some of these results are doubtful; see the notes after them.", "values": {"net_doping_per_cm3": [1e+18, 1e+19, 1e+20, 1e+21], "seebeck_coefficient_microvolt_per_K": {"300 K": [-448, -257, -103, -37], "600 K": [-555, -359, -180, -76], "900 K": [-614, -429, -242, -113]}, "seebeck_coefficient_with_scattering_by_density_of_states_microvolt_per_K": {"300 K": [-365, -183, -55, 6], "600 K": [-476, -281, -110, -5], "900 K": [-514, -342, -157, -23]}, "seebeck_coefficient_by_axis_microvolt_per_K": {"a": {"300 K": [-446, -256, -101, -32], "600 K": [-551, -355, -175, -69], "900 K": [-611, -422, -234, -103]}, "c": {"300 K": [-461, -270, -116, -53], "600 K": [-581, -385, -207, -105], "900 K": [-634, -469, -282, -147]}}, "conductivity_over_relaxation_time_1e18_per_ohm_m_s": {"300 K": [0.065, 0.64, 5.6, 35], "600 K": [0.055, 0.55, 5.0, 34], "900 K": [0.048, 0.47, 4.4, 33]}, "conductivity_over_relaxation_time_by_axis_1e18_per_ohm_m_s": {"a": {"300 K": [0.087, 0.85, 7.4, 42], "600 K": [0.072, 0.71, 6.5, 41], "900 K": [0.06, 0.59, 5.5, 38]}, "c": {"300 K": [0.022, 0.22, 2.2, 22], "600 K": [0.022, 0.22, 2.2, 22], "900 K": [0.022, 0.22, 2.2, 22]}}, "undoped_seebeck_coefficient_microvolt_per_K": {"600 K": -3, "900 K": -90}, "undoped_seebeck_coefficient_with_scattering_by_density_of_states_microvolt_per_K": {"600 K": 436, "900 K": 204}, "undoped_seebeck_coefficient_by_axis_microvolt_per_K": {"a": {"600 K": -290, "900 K": -239}, "c": {"600 K": 602, "900 K": 280}}, "undoped_conductivity_over_relaxation_time_1e18_per_ohm_m_s": {"600 K": 0.00014, "900 K": 0.0079}, "undoped_conductivity_over_relaxation_time_by_axis_1e18_per_ohm_m_s": {"a": {"600 K": 0.00014, "900 K": 0.0085}, "c": {"600 K": 0.00014, "900 K": 0.0068}}, "undoped_carriers_of_each_sign_per_cm3": {"600 K": 1200000000000000.0, "900 K": 9.2e+16}, "fermi_level_above_the_conduction_band_bottom_eV": {"300 K": [-0.06, 0.0, 0.1, 0.34], "600 K": [-0.2, -0.07, 0.07, 0.32], "900 K": [-0.36, -0.18, 0.02, 0.29]}, "conductivity_mass_in_electron_masses": {"300 K": [0.43, 0.44, 0.5, 0.8], "600 K": [0.51, 0.52, 0.56, 0.82], "900 K": [0.6, 0.6, 0.64, 0.86]}, "seebeck_mass_in_electron_masses": {"300 K": [0.7, 0.72, 0.8, 1.2], "600 K": [0.81, 0.81, 0.86, 1.3], "900 K": [0.93, 0.94, 0.99, 1.4]}, "highest_power_factor_over_relaxation_time_1e10_W_per_m_K2_s": {"300 K": 6.1, "600 K": 20, "900 K": 42}, "doping_at_that_power_factor_per_cm3": {"300 K": 6e+19, "600 K": 1e+21, "900 K": 1e+21}, "seebeck_coefficient_at_that_power_factor_microvolt_per_K": {"300 K": -128, "600 K": -76, "900 K": -113}, "with_a_coefficient_of_at_least_100_microvolt_per_K": {"highest_power_factor_over_relaxation_time_1e10_W_per_m_K2_s": {"600 K": 18}, "doping_at_that_power_factor_per_cm3": {"600 K": 4e+20}, "seebeck_coefficient_at_that_power_factor_microvolt_per_K": {"600 K": -101}}, "gap_of_these_bands_eV": 1.04}, "structure": {"cell": {"a": 7.27, "c": 6.51}, "sites": [["Ba", "6h", 0.8351, 0.6702, 0.25], ["As", "2c", "1/3", "2/3", 0.25], ["N", "2a", 0, 0, 0]], "relaxed_in": "r²SCAN+rVV10", "starting_structure": "a calculated one from the Open Quantum Materials Database"}, "ground_state": {"method": "r²SCAN+rVV10", "program": "dft", "energy_above_hull_meV_per_atom": 0, "magnetic_order": "none"}, "notes_on_the_results": {"notes": ["The undoped crystal's own electrons and holes change the coefficient by 10 μV/K or more up to 10¹⁸ per cm³ at 900 K, and the second set's often at heavier doping and lower temperature too. Those values hang on the gap, and on giving electrons and holes the same relaxation time. r²SCAN usually makes a gap too narrow. HSE06 gives these bands a gap of 1.40 eV.", "The bands have a gap of 1.04 eV, against a gap of 1.08 eV without spin–orbit coupling.", "Within 0.3 eV of their bottom, the conduction bands have minima at Γ (one valley), at Γ (one valley, 0.02 eV higher) and at Γ (one valley, 0.26 eV higher).", "The undoped values hang on the gap, and the coefficient above all on the assumption that electrons and holes have the same relaxation time. At 600 and 900 K the two sets disagree even in its sign, so the bands alone don't settle it. At 600 and 900 K they hold only for a perfect crystal, since a real one's defects can outnumber so few carriers. At 600 K the coefficient can be tens of μV/K off, since the sums count no state over 18 kT from the Fermi level. At 300 K the gap is too wide for the sums to give them.", "The highest power factor is sought among the dopings of 10¹⁷ to 10²¹ per cm³ that give the coefficient the carriers' own sign, and leave the Fermi level within 0.5 eV of the gap. At 600 and 900 K it is still rising at one of those limits. At 600 K its coefficient is under 100 μV/K in size, so the carriers' own conduction of heat would leave a poor thermoelectric.", "The remaining notes are on the crystal's structure and ground state.", "At its size, the gap in r²SCAN+rVV10 is typically 20 to 40% too narrow, by our tests, and can be under half the real one."]}, "run_times": {"this_property": ["r²SCAN single point, 2 runs (10 atoms): 9 s (4×4×4 k-mesh) and 9 s (150 k-points) on 4 vCPUs (AMD EPYC).", "r²SCAN single point with band energies, 2 runs (10 atoms, 4×4×4 k-mesh): 8 s (bands at 3 k-points) and 15 s (bands at 40 k-points) on 4 vCPUs (AMD EPYC).", "r²SCAN+SOC single point with band energies, 3 runs (10 atoms, 4×4×4 k-mesh): from 7 s (bands at 16 k-points) to 28 s (bands at 20 k-points) on 16 vCPUs, summing to 48 s.", "BoltzTraP2, band interpolation and Boltzmann transport (10 atoms, 12 bands, 45 irreducible k-points): 4 s on 4 vCPUs (AMD EPYC).", "BoltzTraP2, band interpolation and search for valleys (10 atoms, 12 bands, 45 irreducible k-points): 2 s on 4 vCPUs (Intel Xeon).", "Together these used 16 vCPU-minutes."]}}